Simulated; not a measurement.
{"formula": "RbK2LiI4", "space_group": "Cmcm", "property": "relaxed structure and formation energy", "method": {"name": "r²SCAN+rVV10", "program": "our DFT code"}, "notes": ["A learned potential took the relaxation's first steps, and DFT finished it. No distortion of lower symmetry was looked for, except any that an order of spins or orbitals brings, so the crystal may be unstable against one.", "The values with spin–orbit coupling rest on a further run, with no atom moved. All the others leave it out. In our tests on six compounds, our DFT code and VASP differed by 0.01 eV per atom on average in the coupling's effect on the formation energy.", "The hull is built from a list of measured and predicted phases of these elements, in the same method. Most of those were relaxed by a learned potential and then loosely by DFT, which in a few left the potential's cell as it was.", "A label such as I1 counts that element's sites, in the structure's order.", "The formation energy is relative to bcc Rb, bcc K, bcc Li and solid I₂.", "Our list of phases has no other structure of this formula, so none was compared.", "The gap of a halide in r²SCAN+rVV10 is typically 25 to 35% too narrow, by our tests.", "With spin–orbit coupling a gap in r²SCAN+rVV10 is usually too narrow, so it needn't be nearer the real one than the gap without."], "values": {"formation_energy_eV_per_atom": -1.599, "energy_above_hull_meV_per_atom": 22, "cohesive_energy_eV_per_atom": 2.86, "band_gap_eV": 4.36, "gap_is_direct": true, "least_direct_gap_eV": 4.36, "density_g_per_cm3": 3.38, "volume_Å3_per_atom": 41.61, "magnetic_order": "none", "formation_energy_with_spin_orbit_eV_per_atom": -1.585, "band_gap_with_spin_orbit_eV": 4.07, "least_direct_gap_with_spin_orbit_eV": 4.07, "dimensions_of_bonding": 3, "is_polar": false, "nearest_neighbours_Å": {"Li–I": 2.73, "K–I": 3.38, "Rb–I": 3.74}, "neighbours": {"Rb": "6 I at 3.74 Å [distorted RbI₆ trigonal prism]", "K": "6 I at 3.38 to 3.51 Å [KI₆ octahedron, angles 81 to 94°]", "Li": "4 I (2 at 2.73 and 2 at 2.86 Å) [LiI₄ tetrahedron, angles 100 to 116°]", "I1": "4 K at 3.38 Å", "I2": "2 Li at 2.86 Å (116° apart), 2 K at 3.51 Å and 2 Rb at 3.74 Å", "I3": "1 Li at 2.73 Å, 3 K (1 at 3.43 and 2 at 3.50 Å) and 2 Rb at 3.74 Å"}, "lowest_mixture_of_other_formulas": [{"formula": "K2LiI3", "space_group": "Pnma", "share_of_atoms": 0.375, "formation_energy_eV_per_atom": -1.585, "structure_is_from": "Alexandria"}, {"formula": "Rb2LiI3", "space_group": "Pnma", "share_of_atoms": 0.375, "formation_energy_eV_per_atom": -1.609, "structure_is_from": "Alexandria"}, {"formula": "KI", "space_group": "Fm-3m", "share_of_atoms": 0.25, "formation_energy_eV_per_atom": -1.693, "structure_is_from": "the Materials Project"}], "energy_above_that_mixture_meV_per_atom": 22}, "structure": {"cell": {"a": 4.836, "b": 16.134, "c": 17.065}, "sites": [["Rb", "4c", 0, 0.1078, 0.25], ["K", "8f", 0, 0.3647, 0.054], ["Li", "4c", 0, 0.8363, 0.25], ["I", "4a", 0, 0, 0], ["I", "4c", 0, 0.4308, 0.25], ["I", "8f", 0, 0.2721, 0.6272]], "relaxed_in": "r²SCAN+rVV10", "before_relaxation": {"source": "a calculated one from the Alexandria database", "space_group": "Cmcm", "cell": {"a": 4.913, "b": 16.592, "c": 17.599}, "sites": [["Rb", "4c", 0, 0.1086, 0.25], ["K", "8f", 0, 0.3652, 0.0529], ["Li", "4c", 0, 0.8347, 0.25], ["I", "4a", 0, 0, 0], ["I", "4c", 0, 0.4278, 0.25], ["I", "8f", 0, 0.2704, 0.6285]]}}, "notes_on_the_results": {"notes": ["Through its 4 I, Li shares corners with 2 Li (Li–I–Li 116°). That count leaves out Rb and K.", "No moments survive from a start with parallel spins.", "The band gap is direct, at Γ."], "on_the_method": {"known_error": "On compounds with a large volume per atom in our tests, it missed measured formation enthalpies by 0.06 eV per atom and volumes by 1.7% on average. Its competing phases and elements may have used any of our builds. Put on one zero, their energies agreed within 0.13 meV per atom in nine of ten, but about one magnetic run in fifty ended in another state."}}, "run_times": {"relaxation_and_ground_state": ["The learned potential PET-MAD, first guess at the structure, which DFT may not use (16 atoms): 9 s on 4 vCPUs (AMD EPYC).", "Our DFT code, r²SCAN+rVV10 single point, 2 runs (16 atoms): 17 s (12 k-points) and 42 s (20 k-points, spin-polarised) on 4 vCPUs (Intel Xeon).", "Our DFT code, r²SCAN+rVV10 relaxation, 2 runs (16 atoms): 13 s (20 k-points, 5 steps) and 20 s (80 k-points, 2 steps) on 16 vCPUs (Intel Xeon).", "Our DFT code, r²SCAN+rVV10 single point with band energies (16 atoms, 20 k-points, bands at 31 k-points): 22 s on 16 vCPUs (Intel Xeon).", "Our DFT code, r²SCAN+rVV10 single point with band energies (16 atoms, 20 k-points, bands at 4 k-points): 25 s on 4 vCPUs (Intel Xeon).", "Our DFT code, r²SCAN+rVV10+SOC single point with band energies, 2 runs (16 atoms, 12 k-points): 22 s (bands at 8 k-points) and 36 s (with a search for the band edges over many further k-points) on 16 vCPUs (Intel Xeon).", "Together these used 36 vCPU-minutes."]}}